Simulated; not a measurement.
{"material": "amorphous SiO₂/largely crystalline HfO₂ with an oxide layer of 50% Ag and 50% Ba", "family": "dipole layers between amorphous silica and largely crystalline hafnia", "design": {"dopant": "Ag", "codopant": "Ba", "share": 50}, "added_cations_1e14_per_cm2": {"Ag": 3.63, "Ba": 3.63}, "method": "Learned potentials made this structure. NEP89 quenched the two films, and PET-MAD relaxed them, and then, with every mass set to 25 u, melted the middle of the stack at 5000 K, held it at 3200 K for 4.5 ps, cooled it to 1400 K in 9 ps and then to 100 K, and relaxed it. r²SCAN at 500 eV (PAW, Γ point, dipole correction) then relaxed it for up to 12 steps, towards 0.12 eV/Å. Atoms tagged 0 stayed where the potentials put them, and those tagged 2 moved as one body. The undoped stacks' and crystalline oxides' values were calculated beforehand in the DFT code, with the same PAW files. A threshold shift is the vacuum step of a blank, which is the same stack with a layer of HfO₂, less this stack's.", "check_against_measurements": "This method missed its check: for six elements, differences between mean shifts were 0.32 V off, where 0.25 was allowed and predicting no change gives 0.44. That supports a large change's direction, and not its size. The other quantities are unchecked. No measured shift was compared for Ag. No measured shift was compared for Ba.", "limits": "There is no silicon channel, gate metal or fixed charge, and the layer was put at the interface by hand. The potentials have no explicit long-range electrostatics. PET-MAD's energies favour large dipoles more than r²SCAN's do, so it probably exaggerates differences between layers. The slab's free faces can set its gap. The melt's height is fixed by an assumed volume for each oxide, which the added thickness mostly repeats.", "note": "This is one small glass. Its step scatters from glass to glass by 0.6 to 1.2 V, depending on the layer, so only the mean of many is a prediction. A state's shares are as the DFT code divides it among the atoms, and another division would give other shares.", "zero_of_the_shifts": "The blank only adds HfO₂ to HfO₂, which should shift nothing, yet its vacuum step lies 0.26 ± 0.05 V from that of the stack with no layer, for an unknown cause. So the zero of these shifts is unsure by about that much, and those from the blank were mostly more negative than the measured ones.", "threshold_shift_of_all_cells_V": {"mean": -1.157, "standard_error": 0.089, "cells": 121, "mean_from_the_stack_with_no_layer": -0.899}, "r2SCAN": {"vacuum_step_hafnia_less_silica_eV": -0.926, "slab_gap_eV": 3.147, "highest_filled_state_shares": {"Si": 0.01, "O": 0.45, "Hf": 0.03, "Ba": 0.0, "Ag": 0.52}, "lowest_empty_state_shares": {"Si": 0.03, "O": 0.46, "Hf": 0.08, "Ba": 0.1, "Ag": 0.33}, "threshold_shift_V": -1.166, "largest_force_left_eV_per_angstrom": 0.077, "dopants": {"Ag": {"effective_coordination_number": 3.2, "oxygen_bond_angstrom": 2.278, "share_of_its_oxygens_on_Si": 0.38, "share_of_its_oxygens_on_Hf": 0.69}, "Ba": {"effective_coordination_number": 5.22, "oxygen_bond_angstrom": 2.744, "share_of_its_oxygens_on_Si": 0.55, "share_of_its_oxygens_on_Hf": 0.55}}, "Si_O_Si_bridges": 44, "oxygens_on_one_Si": 8, "O_O_bonds": 0}, "structure_from_the_learned_potentials": {"cell_angstrom": [10.5, 10.5, 29.0], "elements": "Si O Si Si Si O O O O Si O O Si O O O O O Si O O Si O O Si Si O Si O Si O O O O Si O O Si O Si O O O Si Si O Si Si Si O Si O O O Si O O O O O O O O Si O O O O O Si O O O Hf Hf Hf Hf Hf Hf O Hf O Hf O O O O O Hf Hf O O O O Hf O O O Hf O O O O O Hf O O O O Hf Hf Hf Hf O O O O O O O O Hf O Hf O O O Hf O O O O Hf O O O O Hf O Hf O O Hf O O Ba Ag O Ba Ag Ag O O O O Ba Ba Ag", "tags": "11110110001110111110001100100110001001000111100100111100011001000011011112122121111121212221122221111212121121221211221111211221112211222222122211111111111111", "positions_angstrom": [[9.479, 8.714, 12.05], [8.445, 9.246, 13.114], [5.467, 9.234, 10.764], [2.186, 7.106, 9.604], [8.864, 7.868, 6.473], [9.146, 2.27, 12.367], [1.416, 5.745, 10.13], [5.533, 2.681, 6.811], [7.373, 4.471, 6.171], [2.384, 2.802, 9.026], [2.34, 8.688, 13.522], [9.246, 3.738, 10.194], [5.98, 4.218, 11.633], [10.433, 10.126, 8.702], [3.994, 9.477, 9.998], [8.711, 1.215, 9.922], [8.903, 8.228, 10.59], [3.339, 1.708, 9.824], [7.849, 7.586, 9.544], [9.747, 3.645, 5.522], [7.304, 3.575, 8.615], [9.928, 2.061, 5.902], [6.983, 3.042, 11.12], [0.028, 7.524, 12.68], [4.35, 5.27, 8.931], [6.373, 3.944, 7.321], [0.329, 9.688, 11.778], [0.784, 9.171, 7.689], [3.167, 4.187, 8.811], [2.224, 3.527, 13.69], [9.127, 4.032, 14.446], [6.188, 0.344, 5.792], [8.029, 0.079, 7.637], [1.421, 7.861, 8.375], [9.921, 3.446, 13.215], [2.064, 2.247, 7.563], [4.922, 0.519, 8.145], [4.908, 2.925, 14.176], [10.311, 8.581, 6.552], [8.949, 4.845, 6.303], [3.718, 6.763, 9.01], [2.28, 4.789, 14.733], [5.373, 8.779, 12.286], [8.471, 4.603, 9.116], [4.417, 0.528, 9.648], [1.906, 10.106, 7.006], [2.13, 1.106, 6.43], [8.48, 2.489, 10.901], [5.07, 1.144, 6.644], [5.334, 5.141, 7.662], [1.35, 8.502, 12.299], [2.243, 7.877, 11.048], [5.005, 3.324, 12.595], [7.853, 5.964, 9.716], [7.746, 10.481, 6.032], [3.649, 1.097, 5.846], [9.071, 6.394, 5.798], [5.096, 4.882, 10.365], [5.763, 0.389, 10.62], [9.815, 1.931, 7.531], [0.899, 1.515, 5.431], [3.31, 2.428, 14.196], [9.45, 4.824, 7.86], [9.256, 0.728, 8.47], [8.181, 7.773, 7.958], [7.981, 8.925, 5.592], [2.448, 4.23, 12.195], [6.489, 5.442, 12.517], [8.751, 1.072, 5.314], [1.207, 4.45, 11.097], [6.401, 8.24, 9.876], [1.226, 3.148, 10.099], [2.24, 7.052, 16.311], [7.07, 9.184, 23.256], [5.321, 7.348, 18.143], [8.82, 6.6, 22.158], [5.318, 1.348, 22.155], [3.419, 4.766, 19.624], [5.318, 6.598, 22.159], [7.124, 6.231, 17.939], [7.058, 4.952, 19.581], [8.785, 3.821, 19.973], [8.768, 2.538, 18.414], [7.006, 3.587, 17.991], [1.817, 10.479, 23.626], [9.93, 4.088, 17.798], [0.073, 5.192, 21.678], [1.818, 6.331, 20.052], [0.069, 9.187, 23.257], [1.818, 6.598, 22.162], [0.065, 10.441, 21.673], [6.718, 8.764, 18.475], [1.687, 3.878, 19.472], [3.567, 10.436, 21.671], [0.069, 3.935, 23.259], [7.07, 2.462, 21.867], [1.816, 2.785, 23.683], [5.217, 3.658, 19.852], [8.664, 7.585, 18.177], [1.83, 1.112, 19.974], [8.703, 6.356, 20.001], [8.82, 8.036, 23.684], [8.85, 1.153, 20.012], [5.318, 10.477, 23.628], [7.274, 10.364, 19.548], [0.07, 7.717, 21.867], [0.041, 6.726, 18.229], [10.185, 1.231, 17.749], [8.817, 10.478, 23.632], [3.41, 10.396, 19.536], [8.82, 1.349, 22.157], [3.569, 9.185, 23.256], [0.259, 10.4, 19.263], [1.818, 8.039, 23.686], [5.353, 0.849, 19.944], [4.991, 4.319, 15.037], [7.071, 10.435, 21.672], [3.568, 7.711, 21.87], [5.404, 6.346, 19.967], [3.516, 6.202, 18.222], [8.758, 7.986, 16.24], [5.324, 2.367, 18.307], [0.068, 2.469, 21.864], [3.606, 5.395, 16.271], [3.862, 8.796, 18.285], [7.07, 7.711, 21.868], [8.816, 5.227, 23.629], [1.886, 7.666, 18.347], [9.059, 9.226, 19.298], [1.82, 9.08, 19.868], [5.319, 2.785, 23.681], [3.565, 5.184, 21.676], [0.015, 5.08, 19.531], [3.918, 3.813, 17.604], [7.066, 5.185, 21.673], [3.568, 2.462, 21.868], [5.317, 5.226, 23.631], [3.567, 3.933, 23.259], [8.82, 2.786, 23.685], [1.816, 1.35, 22.153], [5.826, 1.706, 14.692], [5.319, 8.036, 23.682], [7.069, 3.933, 23.257], [1.818, 5.228, 23.638], [0.815, 2.732, 13.758], [7.399, 5.774, 14.989], [1.724, 2.388, 17.696], [7.12, 1.111, 17.978], [4.124, 6.643, 12.812], [0.258, 7.363, 15.324], [0.487, 4.506, 16.04], [5.053, 6.793, 16.193], [3.773, 1.061, 17.877], [10.478, 4.57, 12.149], [1.011, 9.398, 17.57], [8.49, 10.409, 15.288], [2.858, 9.888, 15.753], [5.607, 0.074, 13.398]]}, "structure_after_r2SCAN": {"cell_angstrom": [10.5, 10.5, 29.0], "elements": "Si O Si Si Si O O O O Si O O Si O O O O O Si O O Si O O Si Si O Si O Si O O O O Si O O Si O Si O O O Si Si O Si Si Si O Si O O O Si O O O O O O O O Si O O O O O Si O O O Hf Hf Hf Hf Hf Hf O Hf O Hf O O O O O Hf Hf O O O O Hf O O O Hf O O O O O Hf O O O O Hf Hf Hf Hf O O O O O O O O Hf O Hf O O O Hf O O O O Hf O O O O Hf O Hf O O Hf O O Ba Ag O Ba Ag Ag O O O O Ba Ba Ag", "tags": "11110110001110111110001100100110001001000111100100111100011001000011011112122121111121212221122221111212121121221211221111211221112211222222122211111111111111", "positions_angstrom": [[9.515, 8.954, 11.9], [8.504, 9.633, 12.893], [5.523, 9.278, 10.759], [2.18, 7.082, 9.572], [8.864, 7.868, 6.473], [9.209, 2.268, 12.331], [1.366, 5.738, 10.049], [5.533, 2.681, 6.811], [7.373, 4.471, 6.171], [2.384, 2.802, 9.026], [2.393, 8.891, 13.342], [9.258, 3.757, 10.187], [6.011, 4.241, 11.58], [10.433, 10.126, 8.702], [4.022, 9.51, 10.046], [8.718, 1.217, 9.915], [8.916, 8.312, 10.515], [3.348, 1.721, 9.83], [7.853, 7.603, 9.535], [9.747, 3.645, 5.522], [7.304, 3.575, 8.615], [9.928, 2.061, 5.902], [7.022, 3.052, 11.116], [0.012, 7.758, 12.6], [4.35, 5.27, 8.931], [6.373, 3.944, 7.321], [0.415, 9.821, 11.539], [0.784, 9.171, 7.689], [3.167, 4.187, 8.811], [2.298, 3.548, 13.535], [9.174, 3.981, 14.408], [6.188, 0.344, 5.792], [8.029, 0.079, 7.637], [1.421, 7.861, 8.375], [9.984, 3.443, 13.171], [2.064, 2.247, 7.563], [4.922, 0.519, 8.145], [4.966, 2.991, 14.081], [10.311, 8.581, 6.552], [8.949, 4.845, 6.303], [3.718, 6.763, 9.01], [2.37, 4.886, 14.47], [5.491, 8.827, 12.284], [8.468, 4.614, 9.116], [4.437, 0.552, 9.657], [1.906, 10.106, 7.006], [2.13, 1.106, 6.43], [8.51, 2.494, 10.887], [5.07, 1.144, 6.644], [5.334, 5.141, 7.662], [1.381, 8.643, 12.158], [2.249, 7.851, 10.999], [5.015, 3.33, 12.493], [7.876, 5.982, 9.728], [7.746, 10.481, 6.032], [3.649, 1.097, 5.846], [9.071, 6.394, 5.798], [5.128, 4.893, 10.325], [5.808, 0.43, 10.598], [9.815, 1.931, 7.531], [0.899, 1.515, 5.431], [3.373, 2.47, 14.122], [9.45, 4.824, 7.86], [9.256, 0.728, 8.47], [8.181, 7.773, 7.958], [7.981, 8.925, 5.592], [2.493, 4.184, 12.018], [6.521, 5.465, 12.453], [8.751, 1.072, 5.314], [1.196, 4.442, 11.014], [6.399, 8.249, 9.852], [1.176, 3.13, 10.034], [2.27, 7.182, 15.978], [7.12, 9.399, 22.88], [5.365, 7.562, 17.781], [8.87, 6.815, 21.781], [5.367, 1.563, 21.778], [3.446, 4.953, 19.276], [5.367, 6.812, 21.782], [7.157, 6.441, 17.582], [7.09, 5.161, 19.22], [8.819, 4.04, 19.611], [8.81, 2.771, 18.046], [7.05, 3.806, 17.605], [1.866, 10.694, 23.25], [9.957, 4.34, 17.445], [0.122, 5.406, 21.302], [1.87, 6.546, 19.676], [0.119, 9.401, 22.881], [1.867, 6.813, 21.786], [0.115, 10.655, 21.297], [6.755, 8.97, 18.169], [1.709, 4.085, 19.127], [3.616, 10.65, 21.294], [0.119, 4.149, 22.883], [7.119, 2.676, 21.491], [1.866, 3.0, 23.306], [5.29, 3.874, 19.491], [8.694, 7.804, 17.854], [1.886, 1.33, 19.588], [8.742, 6.576, 19.638], [8.87, 8.25, 23.308], [8.908, 1.382, 19.636], [5.367, 10.691, 23.251], [7.334, 10.586, 19.186], [0.119, 7.932, 21.491], [0.08, 6.967, 17.886], [10.224, 1.462, 17.352], [8.866, 10.692, 23.255], [3.457, 10.609, 19.166], [8.869, 1.564, 21.78], [3.619, 9.399, 22.879], [0.318, 10.627, 18.873], [1.868, 8.253, 23.309], [5.408, 1.079, 19.57], [5.056, 4.409, 14.873], [7.12, 10.649, 21.295], [3.617, 7.925, 21.493], [5.463, 6.58, 19.607], [3.584, 6.41, 17.895], [8.766, 8.204, 15.933], [5.389, 2.564, 17.953], [0.118, 2.683, 21.488], [3.653, 5.56, 15.994], [3.909, 9.012, 17.904], [7.119, 7.926, 21.492], [8.865, 5.441, 23.252], [1.939, 7.871, 17.97], [9.112, 9.477, 18.9], [1.858, 9.301, 19.479], [5.368, 2.999, 23.305], [3.614, 5.398, 21.299], [0.061, 5.305, 19.169], [3.922, 3.992, 17.322], [7.116, 5.4, 21.297], [3.617, 2.676, 21.491], [5.366, 5.441, 23.255], [3.617, 4.148, 22.882], [8.87, 3.0, 23.308], [1.865, 1.565, 21.777], [5.903, 1.815, 14.643], [5.368, 8.25, 23.306], [7.118, 4.147, 22.88], [1.868, 5.442, 23.262], [0.899, 2.736, 13.664], [7.477, 5.822, 14.875], [1.771, 2.604, 17.251], [7.19, 1.315, 17.608], [4.173, 6.743, 12.766], [0.292, 7.636, 15.046], [0.586, 4.816, 15.762], [5.086, 6.973, 15.83], [3.833, 1.275, 17.52], [10.519, 4.598, 12.125], [1.073, 9.635, 17.175], [8.683, 10.696, 15.178], [2.995, 10.231, 15.432], [5.87, 0.14, 13.35]]}, "run_times": ["melt and quench of 2 cells with the learned potential PET-MAD, 64 runs (158 atoms): 1,926 to 5,491 s each on 4 vCPUs (AMD EPYC, Intel Xeon).", "r²SCAN relaxation, 122 runs (158 atoms): 113 to 1,238 s each on 16 vCPUs (AMD EPYC, Intel Xeon).", "HSE06 single point, 3 runs (158 atoms): 436 to 869 s each on 16 vCPUs (AMD EPYC, Intel Xeon)."]}